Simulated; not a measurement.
{"formula": "CeEr3S6", "space_group": "P2_1/m", "property": "Bader charges", "method": {"name": "r²SCAN, with Bader's analysis of the density", "program": "our DFT code", "known_error": "In our tests on ten compounds of lanthanides with 4f in the core, our DFT code's charge on the lanthanide was 0.03 to 0.08 e higher than VASP's, and no other element's differed by more."}, "notes": ["Sites are numbered by element in the order of the structure's list, and are given only where an element's atoms differ by 0.05 e or more.", "A Bader charge is not an oxidation state: in a salt it's usually smaller, and in an alloy it also counts how the atoms share the space.", "Our own script averages the atoms' charges, and gives any maximum of the density on a bond between two like atoms of a non-metal or metalloid to those atoms.", "The remaining notes are on the crystal's structure and ground state.", "Er is calculated as trivalent, with its 4f electrons held in the core, so their moment and levels are left out. Its PAW file is pslibrary's, regenerated with an added f projector that was set by agreement with VASP.", "r²SCAN leaves the 4f electron of trivalent Ce at the Fermi level, which can make an insulator a metal. A partly filled 4f shell has several states in r²SCAN, and a calculation can end in one that is up to 0.1 eV per atom above the lowest.", "Beside the open 4f shell of trivalent Ce, Eu or Yb, the gap in r²SCAN usually opens at the 4f levels, and was 4 to 8 times too narrow in our tests on five oxides.", "r²SCAN can choose the wrong magnetic order, or give one to a crystal that really has none."], "caution": "The crystal's structure or ground state is in some doubt; see the notes after the results.", "structure": {"cell": {"a": 11.007, "b": 3.965, "c": 11.265, "beta": 108.86}, "sites": [["Ce", "2e", 0.0498, 0.25, 0.1949], ["Er", "2e", 0.1611, 0.25, 0.5872], ["Er", "2e", 0.4429, 0.25, 0.3333], ["Er", "2e", 0.679, 0.25, 0.0012], ["S", "2e", 0.12, 0.25, 0.9633], ["S", "2e", 0.3935, 0.25, 0.5576], ["S", "2e", 0.478, 0.25, 0.1116], ["S", "2e", 0.7318, 0.25, 0.7709], ["S", "2e", 0.8025, 0.25, 0.2511], ["S", "2e", 0.918, 0.25, 0.5922]], "relaxed_in": "r²SCAN", "starting_structure": "a calculated one from the Materials Project"}, "values": {"mean_charges_e": {"Ce": 1.9, "Er": 1.98, "S": -1.31}, "charges_of_unlike_sites_e": {"S1": -1.28, "S2": -1.34, "S3": -1.29, "S4": -1.32, "S5": -1.28, "S6": -1.33}, "mean_basin_volumes_Å3": {"Ce": 19.8, "Er": 14.8, "S": 28.0}}, "ground_state": {"method": "r²SCAN", "program": "our DFT code", "energy_above_hull_meV_per_atom": 0, "magnetic_order_without_the_4f_moments_of_Er": "ferromagnetic", "kind_of_order_is_decided_in_this_method": false}, "notes_on_the_results": {"notes": ["The remaining notes are on the crystal's structure and ground state.", "One compound that might be among its lowest competing phases, CeErS₃ (from the Materials Project, space group Pnma, with 60 atoms in its primitive cell), went uncalculated, so the energy above the hull may be too low.", "The magnetic order is undecided, since the lowest states are too close to rank with confidence.", "The gap depends on the order: in r²SCAN and on the same k-points, another state, with opposed spins and no net moment, has a gap that is 0.06 eV wider."]}, "run_times": {"this_property": ["Our DFT code, r²SCAN single point with Bader charges, with its SCF unconverged (40 atoms, 48 k-points, spin-polarised): 8.9 min on 16 vCPUs (AMD EPYC).", "Our DFT code, r²SCAN single point with Bader charges (40 atoms, 48 k-points, spin-polarised): 15 min on 32 vCPUs (AMD EPYC).", "Together these used 10 vCPU-hours."]}}